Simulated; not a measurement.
{"title": "Later ligand exchange, on hydroxylated bixbyite Y₂O₃(111), with 3.1 bridging OH per nm²: first YCp₃ binds at O–H and loses Cp as CpH; and in this step the grafted group loses Cp as CpH to another O–H", "sort": "later ligand exchange", "process": "Steps of this sort occur in a precursor's half-cycle of atomic layer deposition. These molecules and this surface are one of many combinations that were calculated for comparison, and need not be a working process.", "equation": "O–H* + O–Y(C₅H₅)₂* → (O)₂Y(C₅H₅)* + CpH", "notation": "A star marks what is bound to the surface. The atoms before a grafted atom count the surface's hydrogens that its ligands have taken, and it may be bonded to more. Cp is cyclopentadienyl.", "surface": "hydroxylated bixbyite Y₂O₃(111), with 3.1 bridging OH per nm², carrying the product of O–H* + YCp₃ → O–Y(C₅H₅)₂* + CpH. Its Y atom is bonded to one O and one OH of the face's own", "molecules": ["YCp₃, tris(cyclopentadienyl)yttrium", "CpH, cyclopentadiene"], "series": [{"series": "on several surfaces: first YCp₃ binds at X–H and loses Cp as CpH; and in this step the grafted group loses Cp as CpH to another X–H", "what_changes": "the surface", "here": "hydroxylated bixbyite Y₂O₃(111), with 3.1 bridging OH per nm²"}, {"series": "on hydroxylated bixbyite Y₂O₃(111), with 3.1 bridging OH per nm²: first YL₃ binds at O–H and loses L as HL; and in this step the grafted group loses L as HL to another O–H", "what_changes": "the ligand L", "here": "Cp"}, {"series": "on hydroxylated bixbyite Y₂O₃(111), with 3.1 bridging OH per nm²: YCp₃ loses one Cp after another, the first as it arrives from the gas", "what_changes": "the number of ligands already lost", "here": 1}], "method": {"slab": "The slab was cut from the bulk crystal, with 3 trilayers, of which the lowest is held. Water was split on it, at places that were sought with the learned potential PET-MAD and ranked in r²SCAN+rVV10. Its back has the same ending, which is held too. The cell has r²SCAN+rVV10's own lattice constants. For this record DFT relaxed all but the 49 held atoms of the slab's 158 (Y₄₉C₁₀H₂₁O₇₈), in a periodic cell of 14.97 by 14.97 Å at 120° (1.94 nm²) that is 27.5 Å high.", "dft": "Plane-wave PAW DFT in our DFT code, with a cutoff of 540 eV (around which the plane waves fade out), the Γ point alone, Gaussian smearing of 0.01 eV and a dipole correction. Each gas is one molecule in a box, at the same cutoff. Structures were converged on r²SCAN+rVV10's own forces, to 0.03 eV/Å unless a doubt says otherwise, by our optimiser, in which a learned potential only chooses the next point. Each energy is then a single point with a search for lower electronic states, magnetic ones included. The values in HSE06-D3(BJ), rev-vdW-DF2, RPBE and ωB97M-V are such single points on r²SCAN+rVV10's structures, and not those methods' own minima or saddles. RPBE has no dispersion term, so can put a state that dispersion binds, as it does a large adsorbed molecule, far too high.", "search": "Paths were searched with the potential PET-MAD (PET-MAD-S 1.6, learned from r²SCAN without spin), with D3(BJ) added. From 21 choices of reacting atoms it relaxed 203 poses with the bonds half made, tried to climb from 32 of them to saddles, and drove the bonds from 20 other starts, and found 43 paths, repeats included. The choices were of these sorts: at an OH bonded to two Y, with that group's own hydrogen; at an OH bonded to three Y, with that group's own hydrogen; at an OH bonded to three Y, with the proton of a neighbour, an OH bonded to three Y. A second learned potential made 171 further searches for saddles. 6 of the lowest paths were then tried in DFT. The record gives one that runs downhill from the gas if there is one, and otherwise the lowest, preferring those without side reactions. Each saddle has a negative curvature in DFT, and was followed down on both sides. A lower path, or another reaction altogether, may exist.", "zero_point_terms": "They are harmonic, from the vibrations of 14 atoms at and around the reacting bonds, with all the others held. Each is for r²SCAN+rVV10's own states, and needn't suit a method whose value is between others.", "warnings": "The optimiser's points go through the program's interface for dynamics, which can warn of a trajectory's energy whenever the search jumps to an unrelated structure. A real change of electronic state at a given structure shows against its single point, and is then listed as a doubt."}, "known_errors": ["This sort of step missed our check against measurements. Against 4 measured apparent activation energies, of silanes with silica's OH and of water with Al–CH₃, with zero-point terms added, r²SCAN+rVV10 was off by 0.27 eV on average (31% of their mean size), and too low in 2. On the same structures the error was 0.26 eV (30%) in HSE06-D3(BJ), 0.28 eV (33%) in rev-vdW-DF2, 0.48 eV (56%) in RPBE. Of 5 differences over 0.3 eV between those cases, r²SCAN+rVV10 had the right sign in 3, and was off by 0.45 eV (55%) on average. One reference was measured in supercritical CO₂, and one is our slope through two measured rates. No barrier of a metal precursor, or on a nitride, was checked. As a rough test of energies, one molecule's ligand exchanges in r²SCAN+rVV10 released this share of a whole cycle's measured heat, which includes the film's condensation: 72% for Al₂O₃.", "In 97 random steps of this kind, searched with one potential, a second search with twice the tries found a path more than 0.1 eV lower, or one with no barrier, in 16, where barriers averaged 0.9 eV. Three slower ones hadn't ended, and neither search can find a mechanism that wasn't among its routes.", "On our structures, mostly of non-metals, VASP's single points repeated 133 of r²SCAN+rVV10's barriers to 0.008 eV on average (1% of their mean size), and 159 reaction energies to 0.012 eV (1%). A finer k-mesh moved such values by under 0.01 eV on average (under 1%), and by 0.17 eV at most.", "Energies are electronic ones, extrapolated to no smearing, with no zero-point, thermal or entropy terms and no spin–orbit coupling. They hold for this slab and coverage, and the slab's size wasn't varied for this case."], "doubts": ["Some of these results are doubtful; see the notes after them."], "reacting_bonds": {"site_and_mechanism": "at an OH bonded to two Y, with that group's own hydrogen", "bonds_to_form": ["H135–C149"], "bonds_to_break": ["O130–H135"], "bonds_free_to_break_or_stay": ["Y138–C149", "Y138–C150", "Y138–C151", "Y138–C152", "Y138–C153"]}, "outcome": "One saddle was found on the path.", "values": [{"quantity": "barrier", "definition": "The energy of the saddle less that of the surface before the step.", "eV": {"r²SCAN+rVV10": 1.8, "HSE06-D3(BJ)": 1.92, "rev-vdW-DF2": 1.63, "RPBE": 1.58, "ωB97M-V": 2.07}, "agreement": "The slab's 4 methods with dispersion span 0.44 eV, or 24% of r²SCAN+rVV10's value.", "zero_point_term_to_add_eV": {"r²SCAN+rVV10": -0.08}}, {"quantity": "reverse barrier", "definition": "The energy of the saddle less that of the path's end.", "eV": {"r²SCAN+rVV10": 0.12, "HSE06-D3(BJ)": 0.17, "rev-vdW-DF2": 0.14, "RPBE": 0.26, "ωB97M-V": 0.29}, "agreement": "The slab's 4 methods with dispersion span 0.17 eV, or 142% of r²SCAN+rVV10's value.", "zero_point_term_to_add_eV": {"r²SCAN+rVV10": -0.08}}, {"quantity": "reaction energy", "definition": "The energy of the products apart less that of the surface before the step. It's negative where the step releases energy. The surface after was relaxed from this path's end, and may not be in its lowest form.", "eV": {"r²SCAN+rVV10": 1.6, "HSE06-D3(BJ)": 1.77, "rev-vdW-DF2": 1.3, "RPBE": 0.29, "ωB97M-V": 1.63}, "agreement": "The slab's 4 methods with dispersion agree on the sign, and span 0.47 eV, or 29% of r²SCAN+rVV10's value. RPBE, without dispersion, has the same sign as r²SCAN+rVV10.", "zero_point_term_to_add_eV": {"r²SCAN+rVV10": -0.04}}, {"quantity": "reaction energy to the lowest product found", "definition": "The same equation's energy, to the lowest product of a separate search over sites and conformers, which a learned potential proposed and DFT relaxed. No path to that product was calculated. This case's series take this value. Its route or site, before it relaxed: with the Y set on three O of the face's, in a search over the places beside its anchor. In it O127 is bonded to Y138, Y115 and Y108; O130 is bonded to H135, Y117, Y109 and Y104; Y138 is bonded to O127, O128, O126, C152, C153, C149, C151 and C150.", "eV": {"r²SCAN+rVV10": 1.48, "HSE06-D3(BJ)": 1.64, "rev-vdW-DF2": 1.19, "RPBE": 0.2, "ωB97M-V": 1.51}, "agreement": "The slab's 4 methods with dispersion agree on the sign, and span 0.45 eV, or 30% of r²SCAN+rVV10's value. RPBE, without dispersion, has the same sign as r²SCAN+rVV10."}, {"quantity": "reaction energy before anything leaves", "definition": "The energy of the path's end less that of the surface before the step.", "eV": {"r²SCAN+rVV10": 1.68, "HSE06-D3(BJ)": 1.75, "rev-vdW-DF2": 1.49, "RPBE": 1.32, "ωB97M-V": 1.78}, "agreement": "The slab's 4 methods with dispersion agree on the sign, and span 0.29 eV, or 17% of r²SCAN+rVV10's value. RPBE, without dispersion, has the same sign as r²SCAN+rVV10.", "zero_point_term_to_add_eV": {"r²SCAN+rVV10": -0.01}}, {"quantity": "desorption energy of what leaves", "definition": "The energy of the products apart less that of the path's end. It includes the surface's relaxation afterwards, and no barrier to it was searched for.", "eV": {"r²SCAN+rVV10": -0.08, "HSE06-D3(BJ)": 0.02, "rev-vdW-DF2": -0.19, "RPBE": -1.03, "ωB97M-V": -0.15}, "agreement": "The slab's 4 methods with dispersion lie on both sides of zero, and span 0.21 eV. RPBE, without dispersion, has the same sign as r²SCAN+rVV10.", "zero_point_term_to_add_eV": {"r²SCAN+rVV10": -0.04}}], "rate_constants": {"about": "log₁₀ of rates in s⁻¹ over one saddle at one site, by harmonic transition-state theory. Each takes its method's energies, and r²SCAN+rVV10's quantum vibrations of the atoms that the zero-point terms cover, with those under 50 cm⁻¹ raised to that. The spread is that of the methods with dispersion. It isn't the whole error, since tunnelling, other paths, anharmonic motion and the other atoms' entropy are left out. None is given where a barrier is too low for the theory, or from a molecule that the method binds by under 3kT. They haven't been checked against measurements, and aren't rates of growth or etching.", "tables": [{"of": "From the surface before the step over the saddle.", "rates": [{"celsius": 100, "log10_per_second": {"r²SCAN+rVV10": -10.3, "HSE06-D3(BJ)": -11.9, "rev-vdW-DF2": -8.0, "RPBE": -7.4, "ωB97M-V": -14.0}, "spread_in_decades": 6.0}, {"celsius": 200, "log10_per_second": {"r²SCAN+rVV10": -5.5, "HSE06-D3(BJ)": -6.7, "rev-vdW-DF2": -3.6, "RPBE": -3.1, "ωB97M-V": -8.3}, "spread_in_decades": 4.7}, {"celsius": 300, "log10_per_second": {"r²SCAN+rVV10": -2.3, "HSE06-D3(BJ)": -3.3, "rev-vdW-DF2": -0.8, "RPBE": -0.3, "ωB97M-V": -4.6}, "spread_in_decades": 3.8}, {"celsius": 400, "log10_per_second": {"r²SCAN+rVV10": 0.0, "HSE06-D3(BJ)": -0.9, "rev-vdW-DF2": 1.2, "RPBE": 1.6, "ωB97M-V": -2.0}, "spread_in_decades": 3.2}]}]}, "states": {"about": "All of these are r²SCAN+rVV10's, unless a key names another method. An atom's number is its place in the cell, and a bonded neighbour is any atom within about 1.3 times the sum of the covalent radii, which at a saddle can be a mere contact. Energies count from the surface before the step, with any arriving gas far away. An imaginary wavenumber is from DFT's curvature along a direction that the optimiser's model gave, so its size is a lower limit. A slab's gap and edges are those of the whole thin slab at its k-points, surface states and underside included, so they aren't the material's own. Where a molecule has no bound empty level, its LUMO is a state of its box. The dipole is the whole cell's, and is positive where its positive end is on top.", "in_order": [{"state": "the surface before the step", "is": "a minimum", "energy_eV": 0.0, "lengths_Å": {"H135–C149": 4.43, "O130–H135": 0.96, "Y138–C149": 2.66, "Y138–C150": 2.69, "Y138–C151": 2.72, "Y138–C152": 2.71, "Y138–C153": 2.68}, "bonded_neighbours_Å": {"O130": "H135 0.96, Y138 2.27, Y117 2.32", "H135": "O130 0.96", "Y138": "O128 2.20, O130 2.27, 10 C at 2.66 to 2.72", "C149": "H154 1.08, C150 1.41, C153 1.42, Y138 2.66", "C150": "H155 1.08, C151 1.41, C149 1.41, Y138 2.69", "C151": "H156 1.08, C152 1.41, C150 1.41, Y138 2.72", "C152": "H157 1.08, C151 1.41, C153 1.41, Y138 2.71", "C153": "H158 1.08, C152 1.41, C149 1.42, Y138 2.68"}, "bader_charges_e": {"O130": -1.33, "H135": 0.55, "Y138": 2.06, "C149": -0.19, "C150": -0.15, "C151": -0.14, "C152": -0.14, "C153": -0.18}, "gap_eV": {"r²SCAN+rVV10": 3.38, "HSE06-D3(BJ)": 3.88}, "band_edges_from_the_vacuum_eV": {"r²SCAN+rVV10": {"highest_filled": -5.19, "lowest_empty": -1.81}, "HSE06-D3(BJ)": {"highest_filled": -5.58, "lowest_empty": -1.7}}, "dipole_e_Å": -0.61}, {"state": "the path's start", "is": "a minimum", "energy_eV": 0.0, "lengths_Å": {"H135–C149": 2.96, "O130–H135": 0.96, "Y138–C149": 2.71, "Y138–C150": 2.68, "Y138–C151": 2.66, "Y138–C152": 2.69, "Y138–C153": 2.72}}, {"state": "the saddle", "is": "a saddle", "energy_eV": 1.8, "lengths_Å": {"H135–C149": 1.21, "O130–H135": 1.61, "Y138–C149": 2.89, "Y138–C150": 3.04, "Y138–C151": 3.0, "Y138–C152": 2.91, "Y138–C153": 2.87}, "angles_deg": {"O130–H135–C149": 164, "Y138–C149–H135": 51}, "imaginary_wavenumber_per_cm": 346, "bonded_neighbours_Å": {"O130": "Y138 2.08, Y117 2.21", "H135": "C149 1.21, Y138 2.34", "Y138": "O130 2.08, O128 2.17, H135 2.34, 9 C at 2.64 to 3.00", "C149": "H154 1.09, H135 1.21, C150 1.47, C153 1.47, Y138 2.89", "C150": "H155 1.08, C151 1.37, C149 1.47", "C151": "H156 1.08, C150 1.37, C152 1.45, Y138 3.00", "C152": "H157 1.08, C153 1.37, C151 1.45, Y138 2.91", "C153": "H158 1.08, C152 1.37, C149 1.47, Y138 2.87"}, "bader_charges_e": {"O130": -1.35, "H135": 0.27, "Y138": 2.06, "C149": -0.17, "C150": -0.1, "C151": -0.13, "C152": -0.1, "C153": -0.11}, "gap_eV": {"r²SCAN+rVV10": 3.04, "HSE06-D3(BJ)": 3.82}, "dipole_e_Å": -0.16}, {"state": "the path's end", "is": "a minimum", "energy_eV": 1.68, "lengths_Å": {"H135–C149": 1.1, "O130–H135": 2.56, "Y138–C149": 3.39, "Y138–C150": 3.05, "Y138–C151": 2.84, "Y138–C152": 3.02, "Y138–C153": 3.31}, "bonded_neighbours_Å": {"O130": "Y138 2.02, Y117 2.19", "H135": "C149 1.10", "Y138": "O130 2.02, O128 2.17, C143 2.64, C142 2.67, C139 2.71, C141 2.75, C140 2.77, C151 2.84", "C149": "H135 1.10, H154 1.10, C150 1.49, C153 1.49", "C150": "H155 1.09, C151 1.36, C149 1.49", "C151": "H156 1.08, C150 1.36, C152 1.47, Y138 2.84", "C152": "H157 1.08, C153 1.35, C151 1.47", "C153": "H158 1.08, C152 1.35, C149 1.49"}, "bader_charges_e": {"O130": -1.38, "H135": 0.1, "Y138": 2.04, "C149": -0.01, "C150": -0.1, "C151": -0.15, "C152": -0.09, "C153": -0.06}, "gap_eV": {"r²SCAN+rVV10": 2.61, "HSE06-D3(BJ)": 3.46}, "dipole_e_Å": 0.0}, {"state": "the surface after the step", "is": "a minimum", "bonded_neighbours_Å": {"O130": "Y138 2.10, Y117 2.33, Y104 2.39", "Y138": "O130 2.10, O122 2.25, O128 2.26, C139 2.68, C140 2.68, C143 2.69, C141 2.70, C142 2.71"}, "bader_charges_e": {"O130": -1.44, "Y138": 2.08}, "gap_eV": {"r²SCAN+rVV10": 3.54, "HSE06-D3(BJ)": 4.14}, "band_edges_from_the_vacuum_eV": {"r²SCAN+rVV10": {"highest_filled": -5.43, "lowest_empty": -1.9}, "HSE06-D3(BJ)": {"highest_filled": -5.9, "lowest_empty": -1.76}}, "dipole_e_Å": -0.71, "other_bonds_since_the_reactants": "Y104–O130 and O122–Y138 formed"}, {"state": "the leaving gas", "is": "a molecule of C₅H₆", "lengths_Å": {"H135–C149": 1.1}, "bonded_neighbours_Å": {"H135": "C149 1.10", "C149": "H154 1.10, H135 1.10, C153 1.50, C150 1.50", "C150": "H155 1.08, C151 1.35, C149 1.50", "C151": "H156 1.08, C150 1.35, C152 1.46", "C152": "H157 1.08, C153 1.35, C151 1.46", "C153": "H158 1.08, C152 1.35, C149 1.50"}, "bader_charges_e": {"H135": 0.03, "C149": 0.02, "C150": -0.05, "C151": -0.04, "C152": -0.04, "C153": -0.05}, "homo_lumo_gap_eV": {"r²SCAN+rVV10": 4.15, "HSE06-D3(BJ)": 5.0}}]}, "structures": {"about": "Positions in Å of the reacting groups and the atoms that hold them, with the vacuum along +z. The slab is periodic in its plane, so two bonded atoms may be printed a cell apart. The minima and saddles are r²SCAN+rVV10's.", "the path's start": "Y117 1.93 2.98 14.55; O130 1.68 4.11 16.55; H135 2.44 4.36 17.08; Y138 0.21 2.76 17.63; C149 2.48 2.02 18.90; C150 2.24 1.04 17.92; C151 1.07 0.33 18.31; C152 0.60 0.89 19.52; C153 1.48 1.93 19.88; H154 3.32 2.71 18.90; H155 2.85 0.91 17.04; H156 0.60 -0.49 17.79; H157 -0.27 0.57 20.07; H158 1.40 2.56 20.76", "the saddle": "Y117 1.94 3.03 14.54; O130 1.73 4.14 16.43; H135 2.63 3.45 17.57; Y138 0.34 3.00 17.48; C149 3.05 2.70 18.43; C150 2.84 1.34 17.92; C151 1.88 0.73 18.68; C152 1.51 1.62 19.76; C153 2.22 2.78 19.64; H154 4.08 3.08 18.48; H155 3.35 0.99 17.03; H156 1.48 -0.27 18.54; H157 0.77 1.39 20.52; H158 2.15 3.64 20.29", "the path's end": "Y117 1.94 3.05 14.55; O130 1.64 4.22 16.37; H135 3.46 3.55 18.04; Y138 0.29 3.15 17.41; C149 3.40 2.64 18.64; C150 2.82 1.50 17.87; C151 1.75 1.01 18.55; C152 1.57 1.78 19.78; C153 2.51 2.76 19.83; H154 4.43 2.40 18.94; H155 3.23 1.21 16.91; H156 1.13 0.17 18.27; H157 0.81 1.59 20.52; H158 2.63 3.49 20.62"}, "notes_on_the_results": {"doubts": ["What leaves is still bonded at the path's end (Y138–C151), yet its leaving costs little or nothing. The surface's rearrangement afterwards probably hides that cost, so the desorption energy and the largest rise may be far too low."]}, "run_times": ["search for the lowest product with the learned potential PET-MAD and D3(BJ), 2 runs (158 to 169 atoms): 809 to 1,137 s each on 16 vCPUs (AMD EPYC).", "first guesses at the step's saddles with the learned potential PET-MAD and D3(BJ), 2 runs (158 to 169 atoms): 722 to 767 s each on 16 vCPUs (AMD EPYC, Intel Xeon).", "relaxations with a learned potential, and not DFT, 2 runs (147 to 158 atoms): 29 to 46 s each on one shared H100.", "checks of the proposed structures with the learned potential PET-MAD and D3(BJ), 3 runs (158 to 169 atoms): 111 to 321 s each on 8 vCPUs (AMD EPYC, Intel Xeon).", "r²SCAN+rVV10 relaxation in our DFT code, with the learned potential PET-MAD choosing the steps, 9 runs (138 to 158 atoms): 71 to 274 s each on 16 vCPUs (AMD EPYC, Intel Xeon).", "r²SCAN+rVV10 single point in our DFT code, with a search for lower electronic states, 13 runs (138 to 158 atoms): 137 to 370 s each on 16 vCPUs (AMD EPYC, AMD EPYC 9755, Intel Xeon, Intel Xeon 6975P-C, Intel Xeon Platinum 8488C).", "r²SCAN+rVV10 relaxation of a molecule in our DFT code, with the learned potential PET-MAD choosing the steps (31 atoms): 23 s on 16 vCPUs (AMD EPYC).", "r²SCAN+rVV10 single point of a molecule in our DFT code, with a search for lower electronic states (31 atoms): 37 s on 16 vCPUs (AMD EPYC).", "relaxations with the learned potential PET-MAD and D3(BJ), 2 runs (147 to 158 atoms): 73 to 103 s each on 16 vCPUs (Intel Xeon).", "search for the step's paths with the learned potential PET-MAD and D3(BJ) (158 atoms): 5,125 s on 16 vCPUs (AMD EPYC).", "searches for saddles and their ends with a learned potential, and not DFT, 3 runs (158 atoms): 35 to 158 s each on one shared H100.", "turning groups about their bonds, with no energies: 3 s on 4 vCPUs (Intel Xeon).", "r²SCAN+rVV10 search for saddles and their ends in our DFT code, with the learned potential PET-MAD choosing the steps (158 atoms): 2,680 s on 16 vCPUs (Intel Xeon).", "r²SCAN+rVV10 relaxation of a molecule in our DFT code, with the learned potential PET-MAD choosing the steps, 2 runs (11 atoms): 20 to 39 s each on 8 vCPUs (AMD EPYC, Intel Xeon).", "r²SCAN+rVV10 single point of a molecule in our DFT code, with a search for lower electronic states, 2 runs (11 atoms): 36 to 60 s each on 8 vCPUs (AMD EPYC, AMD EPYC 9755).", "rev-vdW-DF2 single point in our DFT code, with a search for lower electronic states, 2 runs (147 to 158 atoms): 86 to 181 s each on 16 vCPUs (AMD EPYC, Intel Xeon).", "RPBE single point in our DFT code, with a search for lower electronic states, 2 runs (147 to 158 atoms): 99 to 127 s each on 16 vCPUs (AMD EPYC 9755, Intel Xeon).", "HSE06-D3(BJ) single point in our DFT code, with a search for lower electronic states, 2 runs (147 to 158 atoms): 26 to 28 s each on one H100.", "ωB97M-V single point in our DFT code, with a search for lower electronic states, 2 runs (147 to 158 atoms): 59 to 130 s each on one H100.", "rev-vdW-DF2 single point of a molecule in our DFT code, with a search for lower electronic states (11 atoms): 25 s on 8 vCPUs (Intel Xeon).", "RPBE single point of a molecule in our DFT code, with a search for lower electronic states (11 atoms): 15 s on 8 vCPUs (Intel Xeon).", "HSE06-D3(BJ) single point of a molecule in our DFT code, with a search for lower electronic states (11 atoms): 31 s on 8 vCPUs (AMD EPYC 9755).", "ωB97M-V single point of a molecule in our DFT code, with a search for lower electronic states (11 atoms): 115 s on 8 vCPUs (Intel Xeon).", "rev-vdW-DF2 single points on 3 structures in our DFT code, with a search for lower electronic states (158 atoms): 393 s on 16 vCPUs (Intel Xeon).", "RPBE single points on 3 structures in our DFT code, with a search for lower electronic states (158 atoms): 487 s on 16 vCPUs (Intel Xeon).", "HSE06-D3(BJ) single points on 3 structures in our DFT code, with a search for lower electronic states (158 atoms): 69 s on one H100.", "a run of our DFT code that needed more memory (147 atoms): 824 s on 16 vCPUs (AMD EPYC).", "ωB97M-V single points on 3 structures in our DFT code, with a search for lower electronic states (158 atoms): 164 s on one H100.", "r²SCAN+rVV10 force constants by finite differences in our DFT code, 4 runs (147 to 158 atoms): 514 to 4,081 s each on 16 vCPUs (AMD EPYC, Intel Xeon).", "r²SCAN+rVV10 force constants by finite differences in our DFT code (11 atoms): 350 s on 8 vCPUs (Intel Xeon)."]}